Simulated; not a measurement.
{"formula": "MgHg2CdTe4", "space_group": "I-42m", "property": "Bader charges", "method": {"name": "r²SCAN+rVV10, with Bader's analysis of the density", "program": "our DFT code", "known_error": "In our tests on over 100 crystals, our DFT code's and VASP's mean charges of an element differed by 0.01 e in the median, and by about 0.3 e at most, in perchlorates, where our DFT code's match a calculation with all the electrons."}, "notes": ["A Bader charge is not an oxidation state: in a salt it's usually smaller, and in an alloy it also counts how the atoms share the space.", "Our own script averages the atoms' charges, and gives any maximum of the density on a bond between two like atoms of a non-metal or metalloid to those atoms.", "The values leave out spin–orbit coupling.", "The remaining notes are on the crystal's structure and ground state.", "The ground state's two gaps alone don't show whether spin–orbit coupling has inverted the bands.", "Without spin–orbit coupling, a narrow gap in r²SCAN+rVV10 of a compound of Sb, Te, Hg or Tl can be too wide as well as too narrow.", "With spin–orbit coupling a gap in r²SCAN+rVV10 is usually too narrow, unless the bands are inverted, so it needn't be nearer the real one than the gap without."], "structure": {"cell": {"a": 6.514, "c": 12.956}, "sites": [["Mg", "2a", 0, 0, 0], ["Hg", "4d", 0, 0.5, 0.25], ["Cd", "2b", 0, 0, 0.5], ["Te", "8i", 0.2474, 0.2474, 0.123]], "relaxed_in": "r²SCAN+rVV10", "starting_structure": "a calculated one from the Alexandria database"}, "values": {"mean_charges_e": {"Mg": 1.6, "Hg": 0.19, "Cd": 0.6, "Te": -0.64}, "mean_basin_volumes_Å3": {"Mg": 7.7, "Hg": 29.8, "Cd": 24.6, "Te": 45.8}}, "ground_state": {"method": "r²SCAN+rVV10", "program": "our DFT code", "energy_above_hull_meV_per_atom": 11, "magnetic_order": "none"}, "run_times": {"this_property": ["Our DFT code, r²SCAN+rVV10 single point with Bader charges (8 atoms, 147 k-points): 41 s on 4 vCPUs (Intel Xeon)."]}}